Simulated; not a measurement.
{"property": "binding of a point defect to a dislocation", "host": "InP", "host_structure": "zinc-blende", "dislocation": "perfect screw dislocation", "burgers_vector": "1/2⟨110⟩, 4.18 Å long", "line": "⟨110⟩", "form": "glide set, reconstructed with a double period, which in r²SCAN lies 0.01 eV/Å above the lowest form found", "defect": "Te in place of P", "series": ["Substitutes for P, and its vacancy, at the perfect screw dislocation (glide set) in InP, by defect", "Te in place of P at the dislocations of InP, by dislocation"], "definition": "The defect's energy in the perfect crystal less that at its best place found at the core, each over the same cell without it, so that a positive value means attraction. The defect is defined by the atoms added and removed, and may take any shape. The main value has the Fermi level at the middle of each method's own gap, and on each side the charge that HSE06 makes stable there, among those found. The cores' own bands keep their filling.", "cell": "A periodic cell of 576 atoms, 16.7 Å long along the line, has two straight dislocations of opposite sign. Each lies 20 Å from the nearest other, and the cell was strained to cancel its mean stress, except along the line. They were begun undissociated, and the cell is too small for widely split partials. One dislocation takes the defect.", "method": "Plane-wave PAW DFT in our DFT code, at 0 K, with no vibrations or spin–orbit coupling. Every run has a cutoff of 330 eV (the middle of its fade, and below the program's default for many elements) and Gaussian smearing of 0.01 eV. r²SCAN relaxed the structures, at its own lattice. The values in HSE06 and a dielectric-dependent r²SCAN hybrid (10.3% exact exchange, which is 1/ε∞ in r²SCAN) are single points on those. Each supercell's energy follows our DFT code's search for lower electronic states, magnetic ones included. The reference is a perfect supercell of 576 atoms with the same length along the line. Forces are under 0.02 eV/Å, at the k-point (¼, ¼, ¼). Charged cells have Kumagai and Oba's correction, with r²SCAN's static permittivity (a mean of 12.7), and the two cells are aligned by the potential at the atoms farthest from the cores. A charge counts only where our own test finds its carriers bound to the defect, and not spread through the cell or along a core. A carrier that only a hybrid's own relaxation would trap is missed.", "search": "At the core the learned potential PET-MAD made 62 relaxations, from unlike sites and from random leaps. At each charge of the main search another learned potential relaxed 41 starts. DFT relaxed 21 structures: the lowest of those and some sites picked for their strain or bonding, and at other charges its own lowest and some with a bond opened. The perfect crystal was searched likewise, with 3 in DFT.", "known_errors": "This kind of calculation missed its small check against measurements. In Si, r²SCAN binds neutral O 44% and neutral B 90% more strongly than measured, and neutral Au 53% more weakly, though measurements average over sites. A weaker check of sites, mostly against images of nitride alloys, passed with 9 of 10: in eight cases in GaN, AlN and diamond (four from one experiment) r²SCAN puts the solute on the observed side of the core, as its size alone would, and in GaN it picks the dislocation that gathers more Al, but not the one that gathers more Mg. Binding energies in other hosts, and the charge levels, are unchecked. In 15 repeats, a cell with 1.8 times the atoms changed r²SCAN's binding by 0.025 eV (3%) on average, and by up to 0.08 eV (20%) for a charged dopant in GaAs. In 5, a longer line changed it by 0.016 eV (1%) on average. In 29 random cases, two searches from different seeds, one twice as wide and neither with exchanges of atoms, gave main values within 0.05 eV in 25. For a vacancy and an interstitial in SiC they differed by 0.6 and 0.7 eV (19 and 66%). In 6 cases the energy at some charge differed by over 0.1 eV, so the other charges and the levels are less sure. On 67 bindings in 14 semiconductors, r²SCAN in VASP differed by 0.024 eV (2%) on average, and at most by 0.18 eV (43%), for Cu in InP. That leaves out five in which VASP ended in another spin state, and those in which it gave no value. In 58 tests of r²SCAN, PBEsol and RPBE on small cells, these settings gave forces within 0.5% of those at 600 eV with the default cores.", "charge": {"at_the_core": 1, "in_the_perfect_crystal": 1}, "binding_energy_eV": {"r²SCAN": 0.36, "HSE06": 0.36, "dielectric-dependent r²SCAN hybrid": 0.36}, "agreement": "All find attraction. They span 0.00 eV, or 0% of their mean size.", "by_charge": {"+1": {"r²SCAN at the core": "4 In at 2.84–2.94 Å, 0.0 μB", "r²SCAN in the perfect crystal": "4 In at 2.86 Å, 0.0 μB", "binding_eV": {"r²SCAN": 0.36, "HSE06": 0.36}}, "0": {"r²SCAN at the core": "4 In at 2.83–3.01 Å, 1.0 μB, but not stable while the clean core is neutral, so the core itself may hold these carriers", "r²SCAN in the perfect crystal": "leaves electrons in a band"}, "−1": {"r²SCAN at the core": "3 In + 1 P at 2.72–3.13 Å, 0.0 μB, but not stable while the clean core is neutral, so the core itself may hold these carriers", "r²SCAN in the perfect crystal": "leaves electrons in a band"}, "−3": {"r²SCAN at the core": "changes the other dislocation's bonds, probably by passing carriers to it", "r²SCAN in the perfect crystal": "not calculated"}}, "charge_levels": {"about": "Transitions between the charges that count, in eV above the perfect crystal's valence edge, so with no shallow, hydrogen-like ones. HSE06 has only the charges that r²SCAN makes stable, or nearly so, in or near its gap, at the core or in the crystal. The core's are given only within the window in which the clean core stays neutral, as judged by the clean array's bands and by opening a bond to trap two carriers.", "r²SCAN": {"crystal's_gap": 1.03, "in_the_perfect_crystal": "none found", "window": [0.25, 0.93], "at_the_core": "none found", "binding_eV_with_the_Fermi_level_at_the_window's_ends": [0.36, 0.36]}, "HSE06": {"crystal's_gap": 1.36, "in_the_perfect_crystal": "none found", "window": [0.55, 1.25], "at_the_core": "none found", "binding_eV_with_the_Fermi_level_at_the_window's_ends": [0.36, 0.36]}}, "by_place": {"about": "r²SCAN's binding at each unlike place that it relaxed, with the charge +1 there and in the perfect crystal.", "columns": ["x from the core's middle (Å)", "y", "the clean site's volume (% over the crystal's)", "nearest atoms", "binding (eV)"], "rows": [[-3.5, 0.0, 3.7, "4 In at 2.84–2.94 Å", 0.36], [-1.2, 3.3, 3.9, "4 In at 2.84–2.94 Å", 0.35], [2.4, 3.2, 2.4, "4 In at 2.80–3.03 Å", 0.25], [-2.2, -3.4, 1.6, "4 In at 2.81–3.05 Å", 0.23], [-10.6, -10.3, 0.0, "4 In at 2.86 Å", 0.01, "between the dislocations"], [4.0, -0.2, -4.2, "4 In at 2.80–2.90 Å", -0.09], [0.3, -0.2, -3.9, "1 P + 3 In at 2.58–3.01 Å", -0.14]]}, "structures_in_r²SCAN": {"about": "Of the main states. Atoms are given in Å from the guest, with z along the line, and at the core y normal to {111}. The crystal's nearest neighbours are 2.56 Å apart. A Löwdin charge depends on its basis, and suits only a comparison of the two places.", "clean_core": {"period_ang": 8.35, "in_8.35_ang_of_line": {"rings_of_3_4_5_or_7_atoms": {"5": 4, "7": 8}, "atoms_without_their_four_usual_neighbours": {"In bonded to 1 In and 3 P": 2, "P bonded to 3 In and 1 P": 2}}, "shortest_and_longest_bonds_ang": {"In–P": [2.52, 2.69], "P–P": [2.26, 2.26], "In–In": [2.95, 2.95]}, "least_and_greatest_bond_angle_deg": [90, 128]}, "at_the_core": {"ang_from_the_core's_middle": 3.5, "clean_site's_Voronoi_volume_percent_over_the_crystal's": 3.7, "clean_site's_neighbours": {"In": 4}, "electron's_potential_energy_at_the_clean_site_over_the_far_atoms'_eV": 0.14, "nearest_atoms": "4 In at 2.84–2.94 Å", "ang_off_its_site": 0.05, "host_atoms_that_moved_over_0.3_bonds": 0, "Lowdin_charge_e": 0.02, "moment_added_to_the_cell_muB": 0.0, "charge_correction_eV": 0.06, "atoms": ["Te 0.00 0.00 0.00", "In -1.41 0.93 2.28", "In -1.48 0.94 -2.31", "In 0.08 -2.82 0.71", "In 2.50 1.02 -1.15", "P 1.39 -3.43 -1.34", "P 3.91 -0.27 0.60", "P -1.38 3.42 1.76", "P -0.14 -0.07 -4.19", "P -2.37 -3.46 0.54", "P 2.30 3.51 -0.71", "P -0.14 -0.06 4.26", "P -3.76 -0.05 -2.02", "P -3.73 -0.06 2.19", "In 0.08 -2.58 -3.53", "P -1.34 3.47 -2.46", "In 1.05 4.19 1.47"]}, "in_the_perfect_crystal": {"nearest_atoms": "4 In at 2.86 Å", "ang_off_its_site": 0.0, "host_atoms_that_moved_over_0.3_bonds": 0, "Lowdin_charge_e": 0.07, "moment_added_to_the_cell_muB": 0.0, "charge_correction_eV": 0.06, "atoms": ["Te 0.00 0.00 0.00", "In -1.35 0.96 -2.33", "In -1.35 0.96 2.33", "In 2.69 0.96 0.00", "In 0.00 -2.86 0.00", "P 0.01 -0.01 -4.22", "P 0.01 -0.01 4.23", "P 3.66 -0.01 -2.13", "P 3.66 -0.01 2.13", "P 1.23 -3.45 2.13", "P 1.23 -3.45 -2.13", "P 2.43 3.47 0.00", "P -2.46 -3.45 0.00", "P -1.22 3.47 -2.11", "P -3.68 -0.01 2.11", "P -3.68 -0.01 -2.11", "P -1.22 3.47 2.11"]}}, "run_times": ["r²SCAN relaxation of the host alone in the dipole's cell, with a search for lower electronic states, in our DFT code (576 atoms): 54 s on one H200.", "a search of a defect's sites and shapes, with the learned potential PET-MAD, 2 runs (576 atoms): 162 to 206 s each on 16 vCPUs (AMD EPYC).", "r²SCAN relaxation of the defect in the dipole's cell, with a search for lower electronic states, in our DFT code, 21 runs (576 atoms): 55 to 164 s each on one H100.", "relaxations with a learned potential, and not DFT, 7 runs (576 atoms): 2 to 9 s each on one shared H100.", "HSE06 single point of the defect in the dipole's cell, with a search for lower electronic states, in our DFT code, 3 runs (576 atoms): 135 to 140 s each on one H100.", "HSE06 single point of the host alone in the dipole's cell, with a search for lower electronic states, in our DFT code (576 atoms): 109 s on one H200.", "r²SCAN relaxation of carriers that the clean core traps, in the dipole's cell, with a search for lower electronic states, in our DFT code, 3 runs (576 atoms): 59 to 450 s each on one H200.", "r²SCAN relaxation of carriers that the clean core traps, in the dipole's cell, with a search for lower electronic states, in our DFT code (576 atoms): 65 s on one H100.", "HSE06 single point of carriers that the clean core traps, in the dipole's cell, with a search for lower electronic states, in our DFT code, 2 runs (576 atoms): 107 to 114 s each on one H200.", "dielectric-dependent r²SCAN hybrid single point of the defect in the dipole's cell, with a search for lower electronic states, in our DFT code (576 atoms): 174 s on one H100.", "dielectric-dependent r²SCAN hybrid single point of the host alone in the dipole's cell, with a search for lower electronic states, in our DFT code (576 atoms): 151 s on one H100.", "r²SCAN relaxation of the host alone in the perfect supercell, with a search for lower electronic states, in our DFT code (576 atoms): 46 s on one H100.", "r²SCAN relaxation of the defect in the perfect supercell, with a search for lower electronic states, in our DFT code, 3 runs (576 atoms): 53 to 68 s each on one H100.", "HSE06 single point of the defect in the perfect supercell, with a search for lower electronic states, in our DFT code (576 atoms): 140 s on one H100.", "HSE06 single point of the host alone in the perfect supercell, with a search for lower electronic states, in our DFT code (576 atoms): 111 s on one H200.", "dielectric-dependent r²SCAN hybrid single point of the defect in the perfect supercell, with a search for lower electronic states, in our DFT code (576 atoms): 183 s on one H100.", "dielectric-dependent r²SCAN hybrid single point of the host alone in the perfect supercell, with a search for lower electronic states, in our DFT code (576 atoms): 148 s on one H200."]}